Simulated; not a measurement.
{"film": "amorphous In–Si–Zn oxide (In:Si:Zn = 3:1:2)", "atoms_in_a_cell": {"In": 30, "Si": 10, "Zn": 20, "O": 85}, "method": "Plane-wave PAW calculations in our DFT code, on periodic amorphous cells of 52 to 72 metal atoms, which a learned potential quenched and r²SCAN relaxed. The other methods are single points there, and the nuclei are at rest. DD-PBE0 has 1/ε∞ of exact exchange, and HISS is a double range-separated hybrid. DD-RSH-CAM has Thomas and Fermi's range here, counting any filled outer d shells, which isn't fitted to ε(q) as the published method's is. In the gaps that share is 0.282 and that range 1.27 Å⁻¹, while for ε∞ DD-PBE0's share is 1.11 over r²SCAN's ε∞ of the cell. The structures are from the one k-point (¼, ¼, ¼), and the levels and masses from a 2×2×2 mesh that includes Γ. Permittivities are by perturbation theory, with the field on a shifted 2×2×2 mesh in r²SCAN, and at that one k-point in DD-PBE0, which lowered a hybrid's ε∞ by 1% in a cell of InGaZnO₄. The middle of the smooth cutoff is at 540 eV, or 510 in the hybrids and 570 in TASK, and the ageing's trials were at 330.", "film's_making": "The film is modelled by 6 cubic and periodic cells of 145 atoms, with no surface and no hydrogen of their own. They're fully oxidised (In at +3, Si at +4, Zn at +2), so no cation dopes them, and they have no carriers. A learned potential cooled each from a melt, at 30 K/ps from 1,900 to 700 K, at no pressure. Its cations began mixed at random, and cells so small can't show whether they would separate. r²SCAN relaxed the cells to zero pressure, though a cube keeps a shear stress, mostly of 1 to 2 GPa, and aged them: it put a vacancy (neutral, and +2) or a proton at each O, or a hydride beside each metal atom, relaxed, undid that and relaxed again, and kept forms that were over 0.04 eV lower with no O–O or metal–metal bond. A wider search can still find lower ones. A sputtered or ALD film isn't made so, and its structure may differ.", "definitions": "The gap is from the highest filled level to the lowest empty one. The former is a localised tail state, so it isn't a Tauc gap. An edge's zero is the electrostatic potential within 0.5 Å of the O nuclei, less the free atom's, as a mean. It depends on the PAW datasets, so only changes between films in one method mean anything. Those aren't band offsets, since the zero moves with O's neighbours, as a core level does. The mass is the mean of three at the conduction band's minimum, with no carriers. The ions' part is harmonic and at fixed strain, and one soft mode can raise it greatly, so a film's is its cells' median. A metal atom is bonded to each O within 2.65 Å for In, 2.15 Å for Si and 2.5 Å for Zn. The number of atoms that a state is spread over is the inverse of the sum of their shares' squares. Bragg strength is the mean of the three largest |⟨exp(ik·r)⟩|², and crystal-like atoms are counted by Steinhardt's q₆, each for the more ordered of the cations and the anions. A cell that passed 0.35 or 25% was dropped.", "known_errors": "The following tests are of the same methods in amorphous In–Ga–Zn oxides, and not in this film. In one cell of InGaZnO₄, Γ alone gave gaps within 0.05 eV (1.1%) of this mesh's in r²SCAN, TASK, HSE06, PBE0, DD-RSH-CAM and G₀W₀, and finer meshes raised r²SCAN's ε∞ by 0.4%. G₀W₀'s gap there, at Γ, was 21% wider from HSE06 than from r²SCAN. Before any ageing, eight cells of InGaZnO₄ that were three times as large had mean gaps at Γ 11 ± 4% narrower in r²SCAN and 7 ± 2% in HSE06 than eight of 168 atoms (with standard errors). So the gap isn't converged in size, probably since a larger cell holds a deeper tail state. In r²SCAN those cells were 1.3 ± 0.8% denser, and their mean bonds 0.1 to 0.2% longer. For ten cells drawn at random across the films, r²SCAN in VASP (at 600 eV, with its own PAW datasets) gave gaps at Γ 1.2 to 2.7% narrower than our DFT code's, and pressures of 0.8 to 1.1 GPa, which our DFT code's stiffnesses turn into 0.8 to 1.2% more volume. With harder datasets, at 750 eV and Γ alone, one of them had −0.6 GPa.", "lab_check": "Measured amorphous oxides with Sn, Si or Mg were compared with the nearest of our films, or with a mean of two. Films with W, Al, Hf or any other added cation weren't checked, nor were any masses, edges or permittivities. Four densities, of In–Si and In–Sn oxides, were 7.2% off in r²SCAN (root mean square), and their changes by 60% of the measured ones, which misses our bars of 5 and 50%. In–Si's three were 5 to 9% too high and In–Sn's 4% too low, but they were measured in different ways. With no bar set, ours were 16 and 21% denser than an ALD Sn–Zn oxide and SnO₂ from solution. The peaks of nine In–O, Sn–O and Zn–O bond lengths were 0.8% off (root mean square), within our bar of 2%. Against six measured gaps of oxides with Sn or Mg, HSE06's were 17 to 45% too narrow (31% on average), which misses our bar of 15%, r²SCAN's 63% and TASK's 36%, while DD-RSH-CAM's were on average 18% too wide. HISS's and DD-PBE0's were 12 and 15% off, either way (root mean squares). No method gave the changes from film to film better than guessing none, though the papers' ways of reading a gap differ by about as much as their films do. A measured gap is an extrapolated onset, which leaves out the tail states that set these.", "network_in_r²SCAN": {"percent_of_atoms_by_their_number_of_bonds": {"In": {"4": 1, "5": 43, "6": 54, "7": 2}, "Si": {"4": 100}, "Zn": {"4": 67, "5": 33}, "O": {"2": 3, "3": 50, "4": 47, "5": 1}}, "bonds'_quartiles_Å": {"In–O": [2.11, 2.166, 2.238], "Si–O": [1.622, 1.632, 1.65], "Zn–O": [1.952, 1.998, 2.079]}, "percent_of_linked_polyhedra_that_share": {"a corner": 78, "an edge": 21, "a face": 1}, "radius_of_a_cell's_widest_void_to_the_nuclei_Å": 2.5, "Bragg_strength": 0.18, "percent_of_crystal-like_atoms": 2, "mean_Bader_charges_e": {"In": 1.95, "Si": 3.31, "Zn": 1.32, "O": -1.39}}, "edge_states_in_HSE06": {"highest_filled": {"atoms_that_it_is_spread_over": 12, "percent_on": {"In": 3, "Si": 0, "Zn": 12, "O": 85}}, "lowest_empty": {"atoms_that_it_is_spread_over": 118, "percent_on": {"In": 33, "Si": 2, "Zn": 13, "O": 52}}}, "warnings_on_these_values": ["permittivities: soft_polar_mode (in 6 of 6 cells)", "DD-PBE0's ε∞: coarse_field_mesh (in 6 of 6 cells)"], "values": {"gap, in eV": {"mean": {"r²SCAN": 1.42, "TASK": 2.34, "HSE06": 2.52, "HISS": 3.42, "DD-PBE0": 3.53, "DD-RSH-CAM": 4.3}, "standard_deviation_over_cells": {"r²SCAN": 0.08, "TASK": 0.11, "HSE06": 0.09, "HISS": 0.11, "DD-PBE0": 0.09, "DD-RSH-CAM": 0.09}}, "valence edge against a reference at the O atoms, in eV": {"mean": {"r²SCAN": -10.11, "TASK": -10.59, "HSE06": -10.92, "HISS": -11.93, "DD-PBE0": -11.56, "DD-RSH-CAM": -12.36}, "standard_deviation_over_cells": {"r²SCAN": 0.08, "TASK": 0.1, "HSE06": 0.08, "HISS": 0.1, "DD-PBE0": 0.08, "DD-RSH-CAM": 0.08}}, "conduction edge against a reference at the O atoms, in eV": {"mean": {"r²SCAN": -8.69, "TASK": -8.24, "HSE06": -8.41, "HISS": -8.5, "DD-PBE0": -8.04, "DD-RSH-CAM": -8.06}, "standard_deviation_over_cells": {"r²SCAN": 0.03, "TASK": 0.03, "HSE06": 0.03, "HISS": 0.03, "DD-PBE0": 0.03, "DD-RSH-CAM": 0.03}}, "electron's effective mass, in m₀": {"mean": {"r²SCAN": 0.265, "TASK": 0.319, "HSE06": 0.284}, "standard_deviation_over_cells": {"r²SCAN": 0.002, "TASK": 0.003, "HSE06": 0.003}}, "optical permittivity ε∞": {"mean": {"r²SCAN": 3.94, "DD-PBE0": 3.54}, "standard_deviation_over_cells": {"r²SCAN": 0.05, "DD-PBE0": 0.05}}, "ions' part of the static permittivity": {"median": {"r²SCAN": 9.7}, "standard_deviation_over_cells": {"r²SCAN": 0.7}}, "density, in g/cm³": {"mean": {"r²SCAN": 5.81}, "standard_deviation_over_cells": {"r²SCAN": 0.08}}, "mean In–O bond, in Å": {"mean": {"r²SCAN": 2.188}, "standard_deviation_over_cells": {"r²SCAN": 0.004}}, "mean Si–O bond, in Å": {"mean": {"r²SCAN": 1.634}, "standard_deviation_over_cells": {"r²SCAN": 0.001}}, "mean Zn–O bond, in Å": {"mean": {"r²SCAN": 2.028}, "standard_deviation_over_cells": {"r²SCAN": 0.01}}, "mean number of bonds of In": {"mean": {"r²SCAN": 5.58}, "standard_deviation_over_cells": {"r²SCAN": 0.07}}, "mean number of bonds of Si": {"mean": {"r²SCAN": 4.0}, "standard_deviation_over_cells": {"r²SCAN": 0.0}}, "mean number of bonds of Zn": {"mean": {"r²SCAN": 4.33}, "standard_deviation_over_cells": {"r²SCAN": 0.08}}, "mean number of bonds of O": {"mean": {"r²SCAN": 3.46}, "standard_deviation_over_cells": {"r²SCAN": 0.03}}}, "ageing_in_r²SCAN": {"trials": 4257, "distinct_lower_forms_found,_summed_over_their_rounds": 66, "lower_forms_taken": 12, "each_cell's_fall_in_energy_eV": [0.0, 0.67, 0.49, 2.72, 0.0, 0.14], "like_trials_afterwards_at_random_sites": 144, "falls_of_over_0.04_eV_in_those": []}, "note_on_the_runs": "A run of the ageing, or of its test, holds up to about 50 relaxations, of which only the longest gives the steps and atoms below. A figure in a warning there is one run's.", "run_times": ["anneals by molecular dynamics, and relaxations with a learned potential, and not DFT, 3 runs (145 atoms): 80 to 894 s each on one shared H100.", "r²SCAN relaxation of the atoms and the volume, in our DFT code, 16 runs (145 atoms): 26 to 120 s each on 16 vCPUs (AMD EPYC, Intel Xeon).", "rough r²SCAN relaxations that age the cell, in our DFT code, 1422 runs (144 to 146 atoms): 83 to 2,250 s each on 8 vCPUs (AMD EPYC, Intel Xeon).", "permittivities by perturbation theory, in r²SCAN and then DD-PBE0, in our DFT code, 6 runs (145 atoms): 62 to 79 s each on one H100.", "single points in r²SCAN, TASK, HSE06, HISS, DD-PBE0, DD-RSH-CAM, with the search for lower states, in our DFT code, 6 runs (145 atoms): 134 to 165 s each on one H100.", "effective masses by perturbation theory, in r²SCAN, TASK and HSE06, in our DFT code, 6 runs (145 atoms): 19 to 22 s each on one H100.", "r²SCAN relaxations that test the cell's ageing, in our DFT code, 6 runs (144 to 146 atoms): 1,530 to 2,252 s each on 16 vCPUs (AMD EPYC, Intel Xeon).", "r²SCAN relaxations of the ageing's lower forms, in our DFT code, 10 runs (145 atoms): 53 to 540 s each on 16 vCPUs (AMD EPYC, AMD EPYC 9755, Intel Xeon)."]}